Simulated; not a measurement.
{"formula": "Sr2GaSnS5", "space_group": "Cmc2_1", "property": "Bader charges", "method": {"name": "r²SCAN, with Bader's analysis of the density", "program": "our DFT code", "known_error": "In our tests on over 100 crystals, our DFT code's and VASP's mean charges of an element differed by 0.01 e in the median, and by about 0.3 e at most, in perchlorates, where our DFT code's match a calculation with all the electrons."}, "notes": ["Sites are numbered by element in the order of the structure's list, and are given only where an element's atoms differ by 0.05 e or more.", "A Bader charge is not an oxidation state: in a salt it's usually smaller, and in an alloy it also counts how the atoms share the space.", "Our own script averages the atoms' charges, and gives any maximum of the density on a bond between two like atoms of a non-metal or metalloid to those atoms.", "Electrons between the atoms, as in an electride, count as an atom's unless the density has a maximum there.", "The values leave out spin–orbit coupling."], "values": {"mean_charges_e": {"Sr": 1.55, "Ga": 1.28, "Sn": 1.33, "S": -1.14}, "charges_of_unlike_sites_e": {"S1": -1.01, "S2": -1.14, "S3": -1.08, "S4": -1.26, "S5": -1.23}, "mean_basin_volumes_Å3": {"Sr": 18.8, "Ga": 12.4, "Sn": 18.3, "S": 29.3}}, "structure": {"cell": {"a": 3.917, "b": 17.713, "c": 12.367}, "sites": [["Sr", "4a", 0, 0.1116, 0], ["Sr", "4a", 0, 0.1269, 0.3598], ["Ga", "4a", 0, 0.4439, 0.248], ["Sn", "4a", 0, 0.2114, 0.6501], ["S", "4a", 0, 0.0391, 0.6467], ["S", "4a", 0, 0.2851, 0.004], ["S", "4a", 0, 0.319, 0.3046], ["S", "4a", 0, 0.3528, 0.6767], ["S", "4a", 0, 0.4965, 0.907]], "relaxed_in": "r²SCAN", "starting_structure": "a calculated one from the Alexandria database"}, "ground_state": {"method": "r²SCAN", "program": "our DFT code", "energy_above_hull_meV_per_atom": 66, "magnetic_order": "none"}, "run_times": {"this_property": ["Our DFT code, r²SCAN single point with Bader charges (18 atoms, 240 k-points): 32 s on 16 vCPUs (AMD EPYC)."]}}